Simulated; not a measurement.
{"formula": "Ba3Zn2Sn2", "space_group": "C2/m", "property": "plasma frequency and Fermi velocity", "method": {"name": "r²SCAN", "program": "The DFT code and BoltzTraP2 26.3.1", "known_error": "In our tests on 28 metals, its plasma frequencies missed the measured ones by 13% in the median and were mostly too high, most of all in the magnets Fe and FeSn, at 1.7 and 2.6 times the measured."}, "notes": ["BoltzTraP2 interpolated the bands from 5096 irreducible k-points. The sums over the Fermi surface are at 300 K, without spin–orbit coupling. The plasma frequency is Drude's, unscreened. All electrons are taken to have one mean free path λ, which isn't calculated. Correlations that make electrons heavier are left out."], "structure": {"cell": {"a": 12.63, "b": 5.093, "c": 8.254, "beta": 112.2}, "sites": [["Ba", "2a", 0, 0, 0], ["Ba", "4i", 0.1758, 0, 0.6372], ["Zn", "4i", 0.3007, 0, 0.0694], ["Sn", "4i", 0.4786, 0, 0.6679]], "relaxed_in": "r²SCAN", "starting_structure": "a calculated one from the Alexandria database"}, "values": {"plasma_frequency_eV": 1.95, "rms_fermi_velocity_1e5_m_per_s": 3.19, "resistivity_times_mean_free_path_1e-16_ohm_m2": 44.7, "lowest_plasma_frequency_eV": 1.58, "highest_plasma_frequency_eV": 2.26, "resistivity_times_mean_free_path_along_best_axis_1e-16_ohm_m2": 38.2, "resistivity_times_mean_free_path_along_worst_axis_1e-16_ohm_m2": 60.7}, "ground_state": {"method": "r²SCAN", "program": "dft", "energy_above_hull_meV_per_atom": 90, "magnetic_order": "none"}, "notes_on_the_results": {"notes": ["The plasma frequency is 2.26 eV along b, 1.96 at 5° from the normal to the ab plane and 1.58 at 5° from a, with a root mean square of 1.95. On their own k-mesh, these sums have 0.50 states per eV and atom at the Fermi level.", "The resistivity times λ is 38.2 × 10⁻¹⁶ Ω m² along b, 40.9 at 2° from the normal to the ab plane and 60.7 at 2° from a, with a harmonic mean of 44.7."]}, "run_times": {"this_property": ["r²SCAN single point with band energies, 10 runs (7 atoms, 200 k-points): from 11 s (bands at 86 k-points) to 51 s (bands at 2,548 k-points) on 16 vCPUs (AMD EPYC), summing to 4.0 min.", "BoltzTraP2, band interpolation and Boltzmann transport, 4 runs (7 atoms, 5 bands): from 3 s (86 irreducible k-points) to 14 s (1,796 irreducible k-points) on 4 vCPUs (Intel Xeon), summing to 25 s.", "BoltzTraP2, band interpolation and Boltzmann transport (7 atoms, 5 bands, 5,096 irreducible k-points): 3.1 min on 32 vCPUs (AMD EPYC).", "Together these used 2.8 vCPU-hours."]}}